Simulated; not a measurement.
{"formula": "Fe3Co", "space_group": "Fm-3m", "property": "dilute substitutional solute", "of": {"solute": "Pt"}, "method": {"name": "r²SCAN supercell, relaxed in a fixed cell and corrected for its strain", "program": "dft", "known_error": "In pure non-magnetic metals, plain r²SCAN missed 22 measured heats of solution by 0.13 eV on average and up to 0.5, 32 changes of volume by 0.6 Å³ and up to 3.8, with transition metals' the worst, and 18 bindings with a vacancy by 0.07 eV and up to 0.2, and all three heats at saturation were 0.3 to 0.7 eV too high; no compound was checked; no magnet was checked in this functional."}, "notes": ["Those differ slightly, which adds to the error of any difference between the runs, and can by itself fail a check.", "One atom of Pt took the place of one of Co or Fe in a ferromagnetic supercell of 64 atoms that repeats every 9.8 Å, and the atoms were relaxed in the fixed cell. Each of three unlike sites was calculated.", "No site between the atoms was calculated. Each relaxation kept its starting symmetry, so a lower form with less would have been missed. Zero-point motion and the entropy of vibrations are left out.", "An element's sites are numbered in the order in which the structure lists them.", "The remaining notes are on the crystal's structure and ground state.", "r²SCAN puts the magnetic metals Cr, Fe and Co too low in energy beside many of their compounds, so one that has been made can seem unstable, most of all where that element is among its competing phases.", "r²SCAN can give a metal moments that are too large, or that the real one lacks, and can choose the wrong order."], "caution": "The crystal's structure or ground state is in some doubt; see the notes after the results.", "structure": {"cell": {"a": 5.676}, "sites": [["Fe", "4a", 0, 0, 0], ["Fe", "8c", 0.25, 0.25, 0.25], ["Co", "4b", 0.5, 0.5, 0.5]], "relaxed_in": "r²SCAN", "starting_structure": "an ordered model of a disordered alloy, made by putting other elements into a structure from the Materials Project or the Crystallography Open Database and relaxing it with the learned potential PET-OMat"}, "values": {"replaces": "Co", "heat_of_solution_from_its_element_eV": -0.87, "chemical_potential_of_the_replaced_atom_for_that_heat_from_its_element_eV": -0.46, "heat_of_solution_at_saturation_eV": 0.03, "change_of_volume_Å3_per_solute_atom": 6.6, "solute_moment_μB": 0.6}, "ground_state": {"method": "r²SCAN", "program": "dft", "energy_above_hull_meV_per_atom": 17, "magnetic_order": "ferromagnetic"}, "notes_on_the_results": {"notes": ["Its heat of solution on Co is −0.87 eV, counted from fcc Pt (space group Fm-3m), so dissolving it gives off heat. That is for the growth of the host that favours the solute most, with a chemical potential, counted from the element at 0 K, of −0.46 eV for Co, in equilibrium with solid Fe₄Co from Alexandria. It would be −0.80 eV on Fe1 and −0.26 eV on Fe2, in the growth that favours each. At saturation the heat on Co is 0.03 eV, with chemical potentials, counted from the elements at 0 K, of −0.89 eV for Pt and −0.46 eV for Co, in equilibrium with solid Fe₅Co₂ from Alexandria and solid Fe₈Pt from our own calculations. That heat depends on how stable solid Fe₅Co₂ and solid Fe₈Pt really are, for which only a predicted structure was used. With little or no cost even then, it may dissolve far beyond the dilute limit, or form a compound that isn't listed.", "Relaxing moves the nearest atoms: 14 Fe by 0.04 Å outwards on average. By the cell's stress and the host's bulk modulus, each atom of Pt would swell the crystal by 6.6 Å³, or 58% of a mean atom's volume. For the fixed cell's strain, 0.02 eV has been taken off its energy there. The Pt has a moment of 0.55 μB, along the host's. It changes the crystal's net moment by −0.66 μB.", "The remaining notes are on the crystal's structure and ground state.", "Another structure of this formula, one from the Materials Project in space group P4/mmm, lies 11 meV per atom below the crystal."]}, "run_times": {"this_property": ["Choice of a supercell: 3 s on 16 vCPUs (AMD EPYC).", "r²SCAN single point, 3 runs (4 atoms, 3,456 k-points, spin-polarised): 10 to 12 s each on 4 vCPUs, summing to 33 s.", "r²SCAN single point, 6 runs (64 atoms, spin-polarised): from 31 s (3×3×3 k-mesh) to 3.5 min (6×6×6 k-mesh) on 16 vCPUs (AMD EPYC), summing to 9.2 min.", "r²SCAN relaxation in a fixed cell, 6 runs (64 atoms, 3×3×3 k-mesh, spin-polarised): from 36 s (4 steps) to 1.7 min (5 steps) on 16 vCPUs (AMD EPYC), summing to 6.0 min.", "r²SCAN single point, 3 runs (64 atoms, 3×3×3 k-mesh, spin-polarised): 83 s to 3.0 min each on 16 vCPUs (AMD EPYC), summing to 6.2 min.", "Together these used 5.7 vCPU-hours.", "Its runs, timed or not, include those on the perfect crystal, but not any shared ones behind its elements' energies and its competing phases."]}}